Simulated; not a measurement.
{"formula": "EuB2H6", "space_group": "C2/m", "property": "magnetocrystalline anisotropy and orbital moments", "method": {"name": "r²SCAN with spin–orbit coupling, in the projected form, by second variation, and then self-consistently", "program": "dft", "known_error": "On insulators of Gd and Eu in our tests, the results that passed our checks missed the measured anisotropy by up to 0.4 meV for each such atom. r²SCAN has no unique form for spins that can tilt. On 60 random magnets with small cells, in the DFT code but with older PAW data and coarser k-meshes, the spin–orbit part in its multicollinear form, which we trust less, differed from the projected form's by a median of 21%, and had the other sign for 6."}, "notes": ["The anisotropy field is 2K/M, the magnetic hardness is √(K/μ₀M²), and the bound on the energy product is for a coercivity as large as that field.", "A half-filled f shell has next to no orbital moment, so its own anisotropy is small. In our tests on gadolinium and on compounds of it and of europium, the results that passed our checks missed the measured anisotropy by up to 0.4 meV for each such atom in insulators, in r²SCAN, and by up to 1.8 in metals, in PBEsol. Semilocal functionals put europium's filled f levels too high, so where they come near the Fermi level the miss can be larger. In our tests on its compounds they mostly came so near that no result passed them.", "The anisotropy is for 0 K, and includes the dipolar energy. We haven't tested the orbital moments against measurements.", "The remaining notes are on the crystal's structure and ground state.", "r²SCAN can make the volume of a compound of divalent Eu 5% too small.", "r²SCAN puts europium's filled 4f states too high, so the real gap may be much wider than r²SCAN's.", "r²SCAN can choose the wrong magnetic order, or give one to a crystal that really has none."], "structure": {"cell": {"a": 6.234, "b": 5.87, "c": 5.148, "beta": 125.49}, "sites": [["Eu", "2a", 0, 0, 0], ["B", "4i", 0.355, 0, 0.8063], ["H", "4i", 0.3907, 0, 0.5963], ["H", "8j", 0.2086, 0.1637, 0.7472]], "relaxed_in": "r²SCAN", "starting_structure": "a calculated one from the Alexandria database"}, "values": {"anisotropy_constant_MJ_per_m3": 0.84, "anisotropy_energy_meV_per_magnetic_atom": 0.4, "easy_axis": "[0.47 0 1]", "hard_axis": "b", "direction_is_clear_of_the_known_error": true, "anisotropy_field_T": 2.0, "magnetic_hardness_parameter": 0.97, "bound_on_the_energy_product_kJ_per_m3": 225, "spin_magnetisation_T": 1.06, "orbital_moments_μB": {"spins along [0.47 0 1]": {"Eu": -0.008}, "spins along [1 0 0.01]": {"Eu": -0.004}}}, "ground_state": {"method": "r²SCAN", "program": "dft", "energy_above_hull_meV_per_atom": 14, "magnetic_order": "ferromagnetic"}, "notes_on_the_results": {"notes": ["Spin–orbit coupling is added to the collinear state by second variation, and then self-consistently. In r²SCAN the spin moments within atomic spheres are Eu 6.76 μB. Without spin–orbit coupling, and on a rough k-mesh, the gap is about 0.8 eV. With the coupling, the narrowest in the self-consistent runs is 0.55 eV.", "The easiest direction is [0.47 0 1]. Spins along [1 0 0.01] cost 0.40 meV per magnetic atom more, and along b, the hardest, 0.58. The barrier between the first two is K = 0.84 MJ/m³, to within about 0.01 from the k-points and their smearing.", "In meV per magnetic atom, the energy along [1 0 0.01] less that along [0.47 0 1] is made of +0.41 from spin–orbit coupling in second variation, +0.02 from making it self-consistent and −0.03 from the dipolar fields between the atoms (without a sample's shape). Half the change in each element's spin–orbit energy is Eu +0.43, B +0.00, H +0.00. That splits what two elements cause together equally between them, and would add up to the first part if second order were exact.", "Orbital moments are means over a site's atoms, projected on orthogonalised (Löwdin) atomic orbitals, in second variation, and positive where parallel to the atom's spin.", "The dipolar part is summed over the spin density of the run without spin–orbit coupling. It leaves out each atom's field on itself, taking an atom to be all the points that lie nearest to it.", "In its projected form, r²SCAN sees the spin density only along the direction that is being tested, so a tilt of the spins away from that direction has no exchange field.", "The finest k-mesh has 1,960 points, with a smearing of 0.05 eV. The directions are compared by their free energies at that smearing. The PAW data and the cutoff, of 561 eV, are the defaults of the DFT code."]}, "run_times": {"this_property": ["r²SCAN single point (9 atoms, 245 k-points, spin-polarised): 16 s on 8 vCPUs (Intel Xeon).", "NumPy and SciPy, dipolar sum over the spin density: 5 s on 8 vCPUs (Intel Xeon).", "r²SCAN single point with force-theorem magnetic anisotropy, continued from the converged state (9 atoms, 245 k-points, 1,960-point k-mesh for the non-self-consistent bands, spin-polarised): 47 s on 8 vCPUs (Intel Xeon).", "r²SCAN+SOC single point, 4 runs (9 atoms, 1,960 k-points, non-collinear): 43 s to 1.7 min each on 8 vCPUs (Intel Xeon), summing to 5.0 min.", "Together these used 49 vCPU-minutes."]}}